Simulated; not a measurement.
{"formula": "Rb3Tl2Br9", "space_group": "P-3m1", "property": "band gap", "method": {"name": "HSE06, without phonons or spin–orbit coupling, but for the values that name the coupling", "program": "dft", "known_error": "In our tests on ten halides of Tl or Pb, HSE06 without spin–orbit coupling missed the measured gap by 0.3 eV on average, either way."}, "notes": ["The change that spin–orbit coupling makes to the gap is from HSE06 made self-consistent with it."], "values": {"band_gap_eV": 0.84, "gap_type": "indirect, but nearly direct", "valence_top_at": "A", "conduction_bottom_at": "Γ", "least_direct_gap_eV": 0.86, "least_direct_gap_at": "Γ", "band_gap_with_spin_orbit_eV": 0.68, "gap_type_with_spin_orbit": "indirect", "least_direct_gap_with_spin_orbit_eV": 0.74}, "structure": {"cell": {"a": 7.659, "c": 9.383}, "sites": [["Rb", "1a", 0, 0, 0], ["Rb", "2d", "1/3", "2/3", 0.3368], ["Tl", "2d", "1/3", "2/3", 0.8042], ["Br", "3e", 0.5, 0, 0], ["Br", "6i", 0.1602, 0.8398, 0.6658]], "relaxed_in": "r²SCAN+rVV10", "starting_structure": "a calculated one from the Alexandria database"}, "ground_state": {"method": "r²SCAN+rVV10", "program": "dft", "energy_above_hull_meV_per_atom": 16, "band_gap_eV": 0.26, "band_gap_with_spin_orbit_eV": 0.18, "magnetic_order": "none"}, "notes_on_the_results": {"notes": ["The coupling changes the ground state's gap by at most a third, and on average narrows its direct gaps by under a third of the least one, so the bands are taken not to be inverted by it.", "The remaining notes are on the crystal's structure and ground state.", "The crystal lies 16 meV per atom above another structure of this formula, one built by analogy with a form of Rb₃Bi₂Br₉, in space group P2_1/c."]}, "run_times": {"this_property": ["HSE06 single point with band energies, 4 runs (14 atoms): from 11 s (9 k-points, bands at 4 k-points) to 53 s (36 k-points, bands at 3 k-points) on 16 vCPUs, summing to 2.3 min.", "HSE06+SOC single point with band energies, 2 runs (14 atoms, 36 k-points): 2.3 min (bands at 1 k-point) and 3.9 min (bands at 3 k-points) on 32 vCPUs (Intel Xeon).", "Together these used 3.9 vCPU-hours."]}}